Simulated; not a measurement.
{"formula": "Fe2(SeO4)3", "space_group": "P2_1/c", "property": "magnetic ground state among collinear orders", "method": {"name": "r²SCAN+U (U = 2.5 eV on Fe)", "program": "dft", "known_error": "On oxides and halides with a U in our tests, it told rightly whether a magnet has a net moment or is an antiferromagnet in 158 of 184, missed measured ordered moments by 0.3 μB on average, and gave an order to 10 of 11 that really have none. Its competing phases and elements may have used one too. Put on one zero, their energies agreed within 0.13 meV per atom in nine of ten, but about one magnetic run in fifty ended in another state."}, "notes": ["The moments are spins alone, and a site's is that within a sphere whose radius is about 0.4 of its atom's shortest bond.", "A label such as Fe1 counts that element's sites, in the structure's order.", "In our tests on oxides, the gap in r²SCAN with a U missed measured ones by 0.5 eV on average, and was about as often too wide as too narrow."], "caution": "Some of these results are doubtful; see the notes after them.", "structure": {"cell": {"a": 8.577, "b": 8.939, "c": 14.604, "beta": 124.66}, "sites": [["Fe", "4e", 0.1308, 0.0322, 0.3828], ["Fe", "4e", 0.3675, 0.0322, 0.1155], ["Se", "4e", 0.0323, 0.6186, 0.6434], ["Se", "4e", 0.2554, 0.1242, 0.6522], ["Se", "4e", 0.4561, 0.7471, 0.9933], ["O", "4e", 0.0367, 0.7143, 0.1907], ["O", "4e", 0.1143, 0.0795, 0.6897], ["O", "4e", 0.1178, 0.0034, 0.2443], ["O", "4e", 0.1467, 0.0962, 0.5183], ["O", "4e", 0.1644, 0.6113, 0.5946], ["O", "4e", 0.1901, 0.0762, 0.9536], ["O", "4e", 0.2499, 0.6701, 0.9459], ["O", "4e", 0.2969, 0.1957, 0.1769], ["O", "4e", 0.3771, 0.1227, 0.4352], ["O", "4e", 0.45, 0.023, 0.7211], ["O", "4e", 0.4574, 0.6878, 0.3882], ["O", "4e", 0.4947, 0.6217, 0.5827]], "relaxed_in": "r²SCAN+U (U = 2.5 eV on Fe)", "starting_structure": "a calculated one from the Materials Project"}, "values": {"magnetic_order": "ferrimagnetic", "kind_of_order_is_decided_in_this_method": true, "net_moment_μB_per_formula_unit": 0.0, "site_moments_μB": {"Fe1": 4.03, "Fe2": -4.03, "O1": 0.05, "O2": 0.06, "O3": 0.07, "O4": 0.05, "O5": -0.05, "O6": -0.07, "O7": 0.06, "O8": -0.06, "O9": 0.06, "O10": -0.06, "O11": -0.06, "O12": -0.05}, "list_of_orders": [{"order": "the ground state's order (spins opposed in all of the Fe1–Fe2 pairs at 4.79 Å, none of the Fe2–Fe2 pairs at 5.06 Å and all of the Fe1–Fe2 pairs at 5.33 Å)", "energy_meV_per_magnetic_atom": -15.9}, {"order": "spins opposed in none of the Fe1–Fe2 pairs at 4.79 Å, all of the Fe2–Fe2 pairs at 5.06 Å and none of the Fe1–Fe2 pairs at 5.33 Å", "energy_meV_per_magnetic_atom": -14.9}, {"order": "spins opposed in half of the Fe1–Fe2 pairs at 4.79 Å, half of the Fe2–Fe2 pairs at 5.06 Å and half of the Fe1–Fe2 pairs at 5.33 Å", "energy_meV_per_magnetic_atom": -14.2}, {"order": "parallel spins", "energy_meV_per_magnetic_atom": 0}]}, "ground_state": {"method": "r²SCAN+U", "program": "dft", "energy_above_hull_meV_per_atom": 0}, "notes_on_the_results": {"notes": ["By their coarse meshes of k-points, the list's energies can be several meV off.", "Its opposed Fe moments are equal, as in an antiferromagnet, and it counts as ferrimagnetic only because no symmetry relates their sites. Spins are opposed in all of the Fe1–Fe2 pairs at 4.79 Å and in none of the Fe2–Fe2 pairs at 5.06 Å.", "This is the lowest state found from 53 collinear starts. The list's distances and energies, per Fe, are from rougher runs with fewer k-points, on the structure relaxed from parallel spins. With the full k-points, and relaxed only where that promised a gain, this state lies 15.9 meV per Fe below parallel spins. Relaxing this order promised next to no gain, so its structure is the one to which the parallel start relaxed. The list leaves out further states, from −13.9 up."]}}